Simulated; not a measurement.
{"formula": "CaAu2GeS4", "space_group": "I222", "property": "refractive index and optical absorption", "method": {"name": "r²SCAN+rVV10 by independent particles, moved to HSE06's gap, without excitons, local fields, phonons or spin–orbit coupling", "program": "dft", "known_error": "In our tests on 54 crystals with direct gaps over 1.2 eV, it missed the refractive index measured below the gap by 3% on average, while Abbe numbers were about a quarter too high, and absorption near the edge was often only half the measured."}, "notes": ["Local fields would lower the index and the absorption most for light polarised perpendicular to its layers. In our tests on four layered semiconductors, that index less the one within the layers was 0.2 to 0.6 too high, so a large birefringence may be half the real one, and a small one many times too small or of the wrong sign. If p, d or f levels of Au form a band edge, spin–orbit coupling mixes them, which can brighten a weak or forbidden transition, though not one that parity forbids, and can shrink the spread between polarisations.", "The onsets share the error of HSE06's gap. In our tests on 150 semiconductors to which it gave 1 to 4 eV, HSE06 missed the measured gap by 0.3 eV on average, and was up to about 1 eV too narrow in ionic ones.", "Coordinates of k are in the reciprocal axes of the conventional cell.", "The remaining notes are on the crystal's structure and ground state.", "The gap in r²SCAN+rVV10 is typically 20 to 30% too narrow, by our tests."], "caution": "Some of these results are doubtful; see the notes after them.", "values": {"refractive_index_at_long_wavelengths": 2.53, "electronic_permittivity": 6.42, "refractive_index_at_589_nm": 2.72, "refractive_index_at_589_nm_by_polarisation": {"along a": 2.79, "along b": 2.7, "along c": 2.68}, "birefringence_at_long_wavelengths": 0.136, "birefringence_at_589_nm": 0.101, "abbe_number": null, "onset_of_direct_absorption_at_1_per_μm_eV": 2.72, "onset_above_band_gap_eV": 1.01, "onset_of_direct_absorption_at_10_per_μm_eV": 3.38, "direct_absorption_at_589_nm_per_μm": 0, "efficiency_of_an_ideal_solar_cell_0.5_μm_thick_by_direct_absorption_percent": 8.2}, "structure": {"cell": {"a": 6.297, "b": 6.92, "c": 8.454}, "sites": [["Ca", "2a", 0, 0, 0], ["Au", "4h", 0.5, 0.2836, 0], ["Ge", "2d", 0, 0.5, 0], ["S", "8k", 0.1973, 0.3074, 0.1552]], "relaxed_in": "r²SCAN+rVV10", "starting_structure": "a calculated one from the Alexandria database"}, "ground_state": {"method": "r²SCAN+rVV10", "program": "dft", "energy_above_hull_meV_per_atom": 59, "magnetic_order": "none"}, "notes_on_the_results": {"notes": ["Every transition is moved up by 0.58 eV, which makes the least direct gap 2.17 eV, as in HSE06. The band gap in HSE06 is 1.71 eV, and without phonons nothing is absorbed between the two.", "The transition across r²SCAN+rVV10's least direct gap, at the zone-boundary point k = (0, 0, 1), is weak: its Kane energy 2|p|²/m is 0.32 eV, as a mean over polarisations (0.00 along a, 0.97 along b and 0.00 along c). The first transition at that point whose mean Kane energy is 1 eV or more lies 1.21 eV higher.", "Direct absorption that is under 1 per μm, but can still matter in a thick piece, begins at the least direct gap of 2.17 eV.", "Some polarisation reaches 1 per μm at 2.24 eV, and at 3.03 eV all of them do, a spread of 0.79 eV. By axis, it is first reached at 3.03 eV along a, 2.24 eV along b and 3.01 eV along c.", "Up to 9 eV, the mean ε₂, smoothed, has peaks of 7.8 at 4.9 eV, 9.5 at 5.7 eV and 7.7 at 7.0 eV.", "The mean index rises by 0.1642 from 656 to 486 nm, for an Abbe number of 10.5, which doesn't count, since the crystal absorbs at or near those wavelengths.", "Sunlight (AM1.5G) offers 22.1 mA/cm² above the band gap of 1.71 eV, of which a film 500 nm thick on a mirror, with no reflection at its front, absorbs 6.4 by direct transitions. With only the radiative loss of a perfect absorber with that gap, a film's efficiency would be 8.2%. With so indirect a gap a real film also absorbs with a phonon's help, as silicon does, and could be far more efficient.", "Spin–orbit coupling, which is left out, narrows the least direct gap by 0.08 eV, and may move the onsets by as much. The absorption at 589 nm could then be much stronger."]}, "run_times": {"this_property": ["HSE06 single point with band energies (8 atoms, 5×5×5 k-mesh, bands at 1 k-point): 36 s on 16 vCPUs (AMD EPYC).", "r²SCAN+rVV10 single point with independent-particle optics, 2 runs (8 atoms, 96 k-points): 22 s (1 k-point for the optics, 20 empty bands) and 3.6 min (40 empty bands) on 4 vCPUs (AMD EPYC).", "Together these used 25 vCPU-minutes."]}}